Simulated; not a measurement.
{"conductor": "W (bcc)", "boundary": "Σ57 (871)[-111] symmetric tilt boundary", "disorientation_deg": 13.2, "series": ["The resistance of grain boundaries in W (bcc): symmetric tilt about [-111]", "The resistance of the Σ57 (871)[-111] symmetric tilt boundary in cubic conductors"], "method": "Landauer transmission at zero bias between two semi-infinite perfect crystals, from plane-wave PAW DFT in our DFT code, in r²SCAN, PBEsol, LAK (the meta-GGA of Lebeda, Aschebrock and Kümmel) and PBEsol+SOC (with spin–orbit coupling), all on one structure. The junction's potential comes from a slab of 200 atoms, with about 15 Å or more of each crystal, k-points that span 38 Å or more, a Gaussian smearing of 0.1 eV and no search for lower electronic states. Each crystal's potential comes from a bulk run of its own. The plane waves fade out smoothly around 330 eV in r²SCAN, 330 eV in PBEsol, 570 eV in LAK and 330 eV in PBEsol+SOC. The conductance per area, G, is averaged over the electrons' energies at 300 K, with the atoms at rest, and is summed over 942 inequivalent k-points in r²SCAN, which the program refined. With G₁ and G₂ the perfect crystals' ballistic conductances, the specific resistance is 1/G − (1/G₁ + 1/G₂)/2, a formula that takes the arriving electrons' directions to be randomised. 1 fΩ m² is 10⁻¹⁵ Ω m². In r²SCAN, PBEsol, LAK and PBEsol+SOC we left out the program's second self-consistent run, at 300 K and on refined k-points.", "structure_found_by": "The clean boundary is flat, ordered and at 0 K. 3,452 trials on interatomic potentials, ranked by the learned potential PET-MAD, proposed its forms. r²SCAN relaxed the best in a periodic bicrystal, whose boundaries are about 17 Å apart, and this is the lowest that ended soundly, or the simplest that ties with it. It was then set between two perfect crystals at r²SCAN's lattice, which were held at the offset of that bicrystal's grains, and r²SCAN relaxed the 29 Å between them again, in a slab with about 7 Å or more of each.", "tests": "On 15 ordered grain boundaries in 11 conductors, 25 Å of each crystal in the slab changed the resistance by at most 0.5%. Relaxing a region about 10 Å thicker around each of those boundaries changed its resistance by at most 2%. As a second code, SIESTA with TBtrans repeated 200 of our smaller ordered boundaries in PBEsol, on the same structures and by the same formula. Of those, 95 had a guest, and 183 were drawn at random. It gave no result on 2 more. Our DFT code's whole resistance differed from SIESTA's by a median 1.3%, and by at most 20%.", "lab_check": "This method missed its lab check. As a share of what measured polycrystals show for each boundary crossed, which is itself uncertain by up to twofold, the median resistance of clean coincidence boundaries was about 90% in Al, 20% in Cu and 20% in Ni. Against less certain measurements it was about 50% in Au and 80% in Mo. Aluminium's coherent twin resisted 9 times as much as in its one measurement, in each of two programs. Earlier studies by this method missed too, as real boundaries in bulk metals resisted more than the calculated ones.", "results": {"r²SCAN": {"specific_resistance_fOhm_m2": 1.04, "conductance_per_fOhm_m2": 0.4404, "perfect_crystal's_ballistic_conductance_per_fOhm_m2": 0.81, "percent_of_channels_reflected": 45.6, "program's_estimate_of_the_k_sum's_error_in_the_conductance_percent": 0.8}, "PBEsol": {"specific_resistance_fOhm_m2": 0.932, "conductance_per_fOhm_m2": 0.4874, "perfect_crystal's_ballistic_conductance_per_fOhm_m2": 0.893, "percent_of_channels_reflected": 45.4, "program's_estimate_of_the_k_sum's_error_in_the_conductance_percent": 0.9}, "LAK": {"specific_resistance_fOhm_m2": 1.28, "conductance_per_fOhm_m2": 0.3709, "perfect_crystal's_ballistic_conductance_per_fOhm_m2": 0.705, "percent_of_channels_reflected": 47.4, "program's_estimate_of_the_k_sum's_error_in_the_conductance_percent": 0.8}, "PBEsol+SOC": {"specific_resistance_fOhm_m2": 1.05, "conductance_per_fOhm_m2": 0.4221, "perfect_crystal's_ballistic_conductance_per_fOhm_m2": 0.758, "percent_of_channels_reflected": 44.3, "program's_estimate_of_the_k_sum's_error_in_the_conductance_percent": 0.9}}, "range_across_methods_as_percent_of_their_mean": 32.2, "resistivity_that_one_such_boundary_across_a_line_every_10_nm_would_add_uOhm_cm": {"r²SCAN": 10.4, "PBEsol": 9.32, "LAK": 12.8, "PBEsol+SOC": 10.5}, "copper_calculated_likewise": {"boundary": "Σ5 (210)[001] symmetric tilt boundary", "specific_resistance_fOhm_m2": {"r²SCAN": 0.142, "PBEsol": 0.14, "LAK": 0.146}, "this_boundary's_over_that": {"r²SCAN": 7.3, "PBEsol": 6.7, "LAK": 8.8}}, "the_boundary": {"about": "In r²SCAN, for the clean boundary in the periodic bicrystal. A bond joins atoms within 3.83 Å. An atom is disturbed if its neighbours lie, as a root mean square, over a tenth of the shortest bond from their places in either grain.", "lattice_constants_A": [3.169, 3.169, 3.169], "energy_J_m2": 2.052, "excess_volume_A3_per_A2": 0.21, "repeat's_area_A2": 53.6, "the_boundary's_plane_is": "a glide plane", "disturbed_atoms_per_nm2": 18.7, "net_bonds_missing_per_nm2": 3.7, "shortest_distances_A": {"bicrystal": {"W–W": 2.5}, "bulk": {"W–W": 2.74}}}, "its_electrons": {"method": "r²SCAN", "percent_reflected_at_0.15_eV_below_the_Fermi_level_at_it_and_0.15_eV_above": [43, 46, 48], "least_and_most_Bader_charge_e": {"between_the_crystals": {"W": [-0.13, 0.08]}, "in_the_lower_crystal": {"W": 0.01}}}, "structure": {"repeat_in_the_plane_A": [[2.7444, 0.0, 0.0], [0.0, 19.535, 0.0]], "lower_crystal": {"fills_the_heights_below_A": 2.482, "vectors_A": [[2.7444, 0.0, 0.0], [0.0, 19.535, 0.0], [-0.9148, 2.5704, 0.2968]], "atoms_A": [["W", 2.058, 14.651, 8.566]]}, "atoms_between_A": [["W", 1.144, 2.309, 2.631], ["W", 0.231, 4.873, 2.924], ["W", 2.06, 7.444, 3.214], ["W", 1.144, 10.02, 3.509], ["W", 0.223, 12.596, 3.808], ["W", 2.051, 15.169, 4.112], ["W", 1.135, 17.735, 4.418], ["W", 0.221, 0.761, 4.721], ["W", 2.059, 3.322, 5.013], ["W", 1.148, 5.89, 5.293], ["W", 0.234, 8.469, 5.577], ["W", 2.059, 11.055, 5.87], ["W", 1.137, 13.637, 6.18], ["W", 0.22, 16.209, 6.498], ["W", 2.05, 18.769, 6.814], ["W", 1.142, 1.787, 7.114], ["W", 0.238, 4.344, 7.385], ["W", 2.072, 6.914, 7.648], ["W", 1.149, 9.502, 7.924], ["W", 0.225, 12.091, 8.23], ["W", 2.039, 14.665, 8.56], ["W", 1.12, 17.231, 8.899], ["W", 0.215, 0.254, 9.22], ["W", 2.061, 2.804, 9.507], ["W", 1.165, 5.361, 9.746], ["W", 0.252, 7.945, 9.977], ["W", 2.072, 10.545, 10.265], ["W", 1.127, 13.124, 10.606], ["W", 0.186, 15.67, 10.954], ["W", 2.018, 18.255, 11.308], ["W", 1.134, 1.289, 11.637], ["W", 0.256, 3.838, 11.897], ["W", 2.109, 6.401, 12.075], ["W", 1.192, 8.997, 12.28], ["W", 0.245, 11.591, 12.627], ["W", 1.989, 14.078, 13.05], ["W", 1.045, 16.64, 13.313], ["W", 0.176, 19.311, 13.729], ["W", 2.081, 2.366, 14.074], ["W", 1.23, 4.929, 14.259], ["W", 0.333, 7.503, 14.336], ["W", 2.167, 10.097, 14.558], ["W", 1.024, 12.453, 15.249], ["W", 0.06, 14.973, 15.439], ["W", 1.863, 17.575, 15.591], ["W", 1.12, 0.931, 16.198], ["W", 1.307, 8.782, 16.499], ["W", 2.239, 6.209, 16.526], ["W", 0.378, 3.584, 16.533], ["W", 1.75, 13.352, 17.731], ["W", 0.867, 15.976, 17.738], ["W", 2.68, 18.549, 17.765], ["W", 2.492, 10.699, 18.066], ["W", 0.491, 7.807, 18.673], ["W", 1.432, 5.205, 18.824], ["W", 2.396, 2.685, 19.015], ["W", 0.795, 0.329, 19.706], ["W", 1.705, 17.27, 19.928], ["W", 2.603, 14.697, 20.005], ["W", 0.709, 12.133, 20.19], ["W", 1.548, 9.544, 20.535], ["W", 2.418, 6.872, 20.951], ["W", 0.617, 4.31, 21.214], ["W", 1.617, 1.824, 21.637], ["W", 2.565, 18.764, 21.984], ["W", 0.737, 16.168, 22.189], ["W", 1.628, 13.606, 22.367], ["W", 2.506, 11.056, 22.626], ["W", 0.646, 8.487, 22.956], ["W", 1.558, 5.903, 23.31], ["W", 2.5, 3.357, 23.657], ["W", 0.7, 0.778, 23.999], ["W", 1.624, 17.712, 24.287], ["W", 2.538, 15.128, 24.518], ["W", 0.689, 12.572, 24.757], ["W", 1.588, 10.022, 25.044], ["W", 2.492, 7.463, 25.365], ["W", 0.666, 4.898, 25.704], ["W", 1.597, 2.323, 26.034], ["W", 2.522, 19.27, 26.34], ["W", 0.7, 16.682, 26.616], ["W", 1.61, 14.111, 26.879], ["W", 2.514, 11.554, 27.149], ["W", 0.678, 9.001, 27.45], ["W", 1.592, 6.441, 27.766], ["W", 2.51, 3.87, 28.084], ["W", 0.686, 1.288, 28.394], ["W", 1.606, 18.237, 28.687], ["W", 2.52, 15.658, 28.971], ["W", 0.686, 13.089, 29.251], ["W", 1.593, 10.529, 29.543], ["W", 2.507, 7.968, 29.845], ["W", 0.679, 5.402, 30.152], ["W", 1.595, 2.829, 30.455], ["W", 2.516, 0.252, 30.755], ["W", 0.688, 17.212, 31.05], ["W", 1.603, 14.641, 31.339], ["W", 2.516, 12.076, 31.632]], "upper_crystal": {"fills_the_heights_above_A": 31.782, "vectors_A": [[-2.7444, 0.0, 0.0], [0.0, -19.535, 0.0], [0.9148, -2.5704, 0.2968]], "atoms_A": [["W", 0.686, 4.884, 25.698]]}}, "run_times": ["r²SCAN relaxation between two leads, in our DFT code (146 atoms): 444 s on 32 vCPUs (AMD EPYC).", "r²SCAN transmission in our DFT code (200 atoms): 7,139 s on 32 vCPUs (AMD EPYC 9755).", "PBEsol transmission in our DFT code (200 atoms): 6,677 s on 32 vCPUs (AMD EPYC 9755).", "LAK transmission in our DFT code, in which at least one calculation stopped for want of memory (200 atoms): 1,203 s on 32 vCPUs (AMD EPYC 9755).", "LAK transmission in our DFT code (200 atoms): 423 s on one H100.", "PBEsol+SOC transmission in our DFT code (200 atoms): 2,159 s on one H100."]}